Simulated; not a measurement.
{"series": "Guests making the same hops into vacancies of amorphous W₆₄B₂₀N₁₆: hop 2, between sites of W", "what_changes": "the guest", "about": "These values are gathered from the members' own records, and the series may have further members that aren't given here. A pair of members is compared in the methods that have both. The methods disagree on it if two put it in opposite orders, each by more than any stated margin, and it's otherwise too close to tell if one is within that margin. Signs are counted likewise. A percentage is null where the mean size is within the margin. Agreement between methods doesn't show that they're right.", "quantities": [{"quantity": "the energy of putting the guest on that site, against both elements, in eV", "methods_and_checks": ["Plane-wave PAW DFT, on paths that a learned potential proposed, in cells of 100 to 120 atoms that learned potentials quenched. The other methods are single points on them, and PBEsol's and RPBE's are scaled to their own volumes. This sort of host hasn't been checked. In metallic glasses, changes between guests in the main method's mean activation over the host's own atom missed those in measured activation energies of diffusion by 105% of their size. Sites differ, and one guest's barriers in one host scatter by a median 60% of their mean."], "members": [{"member": "Li", "r²SCAN": 0.4, "PBEsol": 0.55, "RPBE": 0.38}, {"member": "Be", "r²SCAN": 0.72, "PBEsol": 0.7, "RPBE": 0.6}, {"member": "B", "r²SCAN": 1.52, "PBEsol": 1.43, "RPBE": 1.41}, {"member": "Na", "r²SCAN": 2.52, "PBEsol": 2.81, "RPBE": 2.69}, {"member": "Mg", "r²SCAN": 0.74, "PBEsol": 0.9, "RPBE": 0.78}, {"member": "Al", "r²SCAN": 0.11, "PBEsol": 0.2, "RPBE": 0.14}, {"member": "Si", "r²SCAN": 0.9, "PBEsol": 0.67, "RPBE": 0.78}, {"member": "P", "r²SCAN": 1.44, "PBEsol": 1.15, "RPBE": 1.34}, {"member": "K", "r²SCAN": 5.88, "PBEsol": 5.87, "RPBE": 6.02}, {"member": "Ti", "r²SCAN": -1.47, "PBEsol": -1.35, "RPBE": -1.3}, {"member": "V", "r²SCAN": -1.11, "PBEsol": -0.99, "RPBE": -0.99}, {"member": "Cr"}, {"member": "Mn"}, {"member": "Fe"}, {"member": "Co"}, {"member": "Ni"}, {"member": "Cu", "r²SCAN": 1.09, "PBEsol": 1.12, "RPBE": 1.04}, {"member": "Zn", "r²SCAN": 1.16, "PBEsol": 1.22, "RPBE": 1.18}, {"member": "Ga", "r²SCAN": 1.15, "PBEsol": 1.13, "RPBE": 1.15}, {"member": "Ge", "r²SCAN": 1.73, "PBEsol": 1.51, "RPBE": 1.6}, {"member": "Y", "r²SCAN": 0.7, "PBEsol": 0.61, "RPBE": 0.68}, {"member": "Zr", "r²SCAN": -0.49, "PBEsol": -0.41, "RPBE": -0.45}, {"member": "Nb", "r²SCAN": -0.67, "PBEsol": -0.57, "RPBE": -0.61}, {"member": "Mo", "r²SCAN": -0.23, "PBEsol": -0.21, "RPBE": -0.22}, {"member": "Ru", "r²SCAN": 0.06, "PBEsol": 0.13, "RPBE": 0.07}, {"member": "Rh", "PBEsol": 0.14}, {"member": "Pd", "r²SCAN": 0.82, "PBEsol": 0.76, "RPBE": 0.76}, {"member": "Ag", "r²SCAN": 2.43, "PBEsol": 2.32, "RPBE": 2.36}, {"member": "In", "r²SCAN": 2.47, "PBEsol": 2.56, "RPBE": 2.6}, {"member": "Sn", "r²SCAN": 2.6, "PBEsol": 2.59, "RPBE": 2.6}, {"member": "Sb", "r²SCAN": 3.14, "PBEsol": 2.97, "RPBE": 3.02}, {"member": "La", "r²SCAN": 2.86, "PBEsol": 2.58, "RPBE": 2.58}, {"member": "Hf", "r²SCAN": -0.71, "PBEsol": -0.58, "RPBE": -0.57}, {"member": "Ta", "r²SCAN": -0.72, "PBEsol": -0.59, "RPBE": -0.62}, {"member": "Re", "PBEsol": 0.14, "RPBE": 0.12}, {"member": "Ir", "r²SCAN": 0.33, "PBEsol": 0.4, "RPBE": 0.33}, {"member": "Pt", "r²SCAN": 0.71, "PBEsol": 0.73, "RPBE": 0.68}, {"member": "Au", "r²SCAN": 2.28, "PBEsol": 2.16, "RPBE": 2.16}, {"member": "Bi", "r²SCAN": 4.69, "PBEsol": 4.5, "RPBE": 4.47}]}, {"quantity": "the guest's binding to the vacancy, positive where they attract, in eV", "methods_and_checks": ["Plane-wave PAW DFT, on paths that a learned potential proposed, in cells of 100 to 120 atoms that learned potentials quenched. The other methods are single points on them, and PBEsol's and RPBE's are scaled to their own volumes. This sort of host hasn't been checked. In metallic glasses, changes between guests in the main method's mean activation over the host's own atom missed those in measured activation energies of diffusion by 105% of their size. Sites differ, and one guest's barriers in one host scatter by a median 60% of their mean."], "members": [{"member": "Li", "note": "The pair falls from its start with hardly any barrier, so that is no resting place."}, {"member": "Be", "r²SCAN": 0.09, "PBEsol": 0.05, "RPBE": 0.05}, {"member": "B", "r²SCAN": 0.21, "PBEsol": 0.16, "RPBE": 0.16}, {"member": "Na", "note": "The guest's places with and without the vacancy are 2.3 Å apart, so the difference between two sites would count as binding."}, {"member": "Mg", "note": "The guest's places with and without the vacancy are 2.3 Å apart, so the difference between two sites would count as binding."}, {"member": "Al", "note": "The guest's places with and without the vacancy are 2.4 Å apart, so the difference between two sites would count as binding."}, {"member": "Si", "PBEsol": -0.11, "RPBE": -0.09}, {"member": "P", "note": "Its record lists a doubt.", "r²SCAN": -0.02, "PBEsol": -0.16, "RPBE": 0.0}, {"member": "K", "note": "The guest's places with and without the vacancy are 2.1 Å apart, so the difference between two sites would count as binding."}, {"member": "Ti", "r²SCAN": 0.31, "PBEsol": 0.29, "RPBE": 0.3}, {"member": "V", "r²SCAN": -0.11, "PBEsol": -0.14, "RPBE": -0.11}, {"member": "Cr"}, {"member": "Mn"}, {"member": "Fe"}, {"member": "Co"}, {"member": "Ni"}, {"member": "Cu", "note": "The pair falls from its start with hardly any barrier, so that is no resting place."}, {"member": "Zn", "note": "The guest's places with and without the vacancy are 2.1 Å apart, so the difference between two sites would count as binding."}, {"member": "Ga", "note": "The guest's places with and without the vacancy are 2.2 Å apart, so the difference between two sites would count as binding."}, {"member": "Ge", "note": "The pair falls from its start with hardly any barrier, so that is no resting place."}, {"member": "Y", "note": "The guest's places with and without the vacancy are 2.1 Å apart, so the difference between two sites would count as binding."}, {"member": "Zr", "r²SCAN": 0.98, "PBEsol": 0.88, "RPBE": 1.0}, {"member": "Nb", "r²SCAN": 0.45, "PBEsol": 0.43, "RPBE": 0.4}, {"member": "Mo", "r²SCAN": 0.04, "PBEsol": 0.03, "RPBE": 0.03}, {"member": "Ru", "r²SCAN": -0.07, "PBEsol": -0.19, "RPBE": -0.07}, {"member": "Rh", "r²SCAN": -0.02, "PBEsol": -0.09, "RPBE": -0.01}, {"member": "Pd", "r²SCAN": 0.11, "PBEsol": 0.09, "RPBE": 0.13}, {"member": "Ag", "note": "The guest's places with and without the vacancy are 2.2 Å apart, so the difference between two sites would count as binding."}, {"member": "In", "note": "The guest's places with and without the vacancy are 2.2 Å apart, so the difference between two sites would count as binding."}, {"member": "Sn", "note": "The guest's places with and without the vacancy are 2.2 Å apart, so the difference between two sites would count as binding."}, {"member": "Sb", "note": "The guest's places with and without the vacancy are 2.4 Å apart, so the difference between two sites would count as binding."}, {"member": "La", "note": "The guest's places with and without the vacancy are 1.8 Å apart, so the difference between two sites would count as binding."}, {"member": "Hf", "r²SCAN": 0.8, "PBEsol": 0.8, "RPBE": 0.8}, {"member": "Ta", "r²SCAN": 0.38, "PBEsol": 0.37, "RPBE": 0.35}, {"member": "Re", "r²SCAN": -0.2, "PBEsol": -0.21, "RPBE": -0.18}, {"member": "Ir", "r²SCAN": -0.03, "PBEsol": -0.13, "RPBE": -0.03}, {"member": "Pt", "PBEsol": 0.07, "RPBE": 0.1}, {"member": "Au", "note": "The guest's places with and without the vacancy are 2.2 Å apart, so the difference between two sites would count as binding."}, {"member": "Bi", "note": "The guest's places with and without the vacancy are 2.3 Å apart, so the difference between two sites would count as binding."}]}, {"quantity": "the hop's barrier, in eV", "methods_and_checks": ["Plane-wave PAW DFT, on paths that a learned potential proposed, in cells of 100 to 120 atoms that learned potentials quenched. The other methods are single points on them, and PBEsol's and RPBE's are scaled to their own volumes. This sort of host hasn't been checked. In metallic glasses, changes between guests in the main method's mean activation over the host's own atom missed those in measured activation energies of diffusion by 105% of their size. Sites differ, and one guest's barriers in one host scatter by a median 60% of their mean."], "members": [{"member": "Li", "note": "The guest hardly rests at its start, as its path rises by under 0.05 eV, on the band or in the single points."}, {"member": "Be", "r²SCAN": 0.05, "PBEsol": 0.04, "RPBE": 0.05}, {"member": "B", "r²SCAN": 1.41, "PBEsol": 1.35, "RPBE": 1.32}, {"member": "Na", "note": "From both sites the guest relaxed to within 1 Å of one place, so it makes no hop between them."}, {"member": "Mg", "note": "From both sites the guest relaxed to within 1 Å of one place, so it makes no hop between them."}, {"member": "Al", "note": "From both sites the guest relaxed to within 1 Å of one place, so it makes no hop between them."}, {"member": "Si", "r²SCAN": 0.31, "PBEsol": 0.2, "RPBE": 0.25}, {"member": "P", "note": "Its record lists a doubt.", "r²SCAN": 0.1, "PBEsol": 0.06, "RPBE": 0.07}, {"member": "K", "note": "From both sites the guest relaxed to within 1 Å of one place, so it makes no hop between them."}, {"member": "Ti", "r²SCAN": 0.75, "PBEsol": 0.72, "RPBE": 0.66}, {"member": "V", "r²SCAN": 0.86, "PBEsol": 0.85, "RPBE": 0.81}, {"member": "Cr"}, {"member": "Mn"}, {"member": "Fe"}, {"member": "Co"}, {"member": "Ni"}, {"member": "Cu", "note": "The guest hardly rests at its start, as its path rises by under 0.05 eV, on the band or in the single points."}, {"member": "Zn", "note": "From both sites the guest relaxed to within 1 Å of one place, so it makes no hop between them."}, {"member": "Ga", "note": "From both sites the guest relaxed to within 1 Å of one place, so it makes no hop between them."}, {"member": "Ge", "note": "The guest hardly rests at its start, as its path rises by under 0.05 eV, on the band or in the single points."}, {"member": "Y", "note": "From both sites the guest relaxed to within 1 Å of one place, so it makes no hop between them."}, {"member": "Zr", "r²SCAN": 0.41, "PBEsol": 0.4, "RPBE": 0.37}, {"member": "Nb", "r²SCAN": 0.98, "PBEsol": 0.9, "RPBE": 0.87}, {"member": "Mo", "r²SCAN": 1.08, "PBEsol": 0.95, "RPBE": 0.95}, {"member": "Ru", "r²SCAN": 0.67, "PBEsol": 0.42, "RPBE": 0.62}, {"member": "Rh", "r²SCAN": 0.48, "PBEsol": 0.37, "RPBE": 0.41}, {"member": "Pd", "r²SCAN": 0.07, "PBEsol": 0.05, "RPBE": 0.04}, {"member": "Ag", "note": "From both sites the guest relaxed to within 1 Å of one place, so it makes no hop between them."}, {"member": "In", "note": "From both sites the guest relaxed to within 1 Å of one place, so it makes no hop between them."}, {"member": "Sn", "note": "From both sites the guest relaxed to within 1 Å of one place, so it makes no hop between them."}, {"member": "Sb", "note": "From both sites the guest relaxed to within 1 Å of one place, so it makes no hop between them."}, {"member": "La", "note": "From both sites the guest relaxed to within 1 Å of one place, so it makes no hop between them."}, {"member": "Hf", "r²SCAN": 0.51, "PBEsol": 0.53, "RPBE": 0.35}, {"member": "Ta", "r²SCAN": 1.05, "PBEsol": 0.93, "RPBE": 0.92}, {"member": "W", "r²SCAN": 1.18, "PBEsol": 1.02, "RPBE": 1.04}, {"member": "Re", "r²SCAN": 0.81, "PBEsol": 0.57, "RPBE": 0.75}, {"member": "Ir", "r²SCAN": 0.57, "PBEsol": 0.41, "RPBE": 0.5}, {"member": "Pt", "r²SCAN": 0.14, "PBEsol": 0.11, "RPBE": 0.11}, {"member": "Au", "note": "From both sites the guest relaxed to within 1 Å of one place, so it makes no hop between them."}, {"member": "Bi", "note": "From both sites the guest relaxed to within 1 Å of one place, so it makes no hop between them."}]}, {"quantity": "the energy of forming the vacancy beside the guest and making the hop, over that for the host's own atom, in eV", "methods_and_checks": ["Plane-wave PAW DFT, on paths that a learned potential proposed, in cells of 100 to 120 atoms that learned potentials quenched. The other methods are single points on them, and PBEsol's and RPBE's are scaled to their own volumes. This sort of host hasn't been checked. In metallic glasses, changes between guests in the main method's mean activation over the host's own atom missed those in measured activation energies of diffusion by 105% of their size. Sites differ, and one guest's barriers in one host scatter by a median 60% of their mean."], "members": [{"member": "Li", "note": "The guest hardly rests at its start, as its path rises by under 0.05 eV, on the band or in the single points."}, {"member": "Be", "r²SCAN": -1.22, "PBEsol": -1.02, "RPBE": -1.04}, {"member": "B", "r²SCAN": 0.02, "PBEsol": 0.17, "RPBE": 0.12}, {"member": "Na", "note": "From both sites the guest relaxed to within 1 Å of one place, so it makes no hop between them."}, {"member": "Mg", "note": "From both sites the guest relaxed to within 1 Å of one place, so it makes no hop between them."}, {"member": "Al", "note": "From both sites the guest relaxed to within 1 Å of one place, so it makes no hop between them."}, {"member": "Si", "r²SCAN": -0.78, "PBEsol": -0.71, "RPBE": -0.7}, {"member": "P", "note": "Its record lists a doubt.", "r²SCAN": -1.06, "PBEsol": -0.8, "RPBE": -0.97}, {"member": "K", "note": "From both sites the guest relaxed to within 1 Å of one place, so it makes no hop between them."}, {"member": "Ti", "r²SCAN": -0.74, "PBEsol": -0.58, "RPBE": -0.67}, {"member": "V", "r²SCAN": -0.21, "PBEsol": -0.02, "RPBE": -0.12}, {"member": "Cr"}, {"member": "Mn"}, {"member": "Fe"}, {"member": "Co"}, {"member": "Ni"}, {"member": "Cu", "note": "The guest hardly rests at its start, as its path rises by under 0.05 eV, on the band or in the single points."}, {"member": "Zn", "note": "From both sites the guest relaxed to within 1 Å of one place, so it makes no hop between them."}, {"member": "Ga", "note": "From both sites the guest relaxed to within 1 Å of one place, so it makes no hop between them."}, {"member": "Ge", "note": "The guest hardly rests at its start, as its path rises by under 0.05 eV, on the band or in the single points."}, {"member": "Y", "note": "From both sites the guest relaxed to within 1 Å of one place, so it makes no hop between them."}, {"member": "Zr", "r²SCAN": -1.75, "PBEsol": -1.5, "RPBE": -1.67}, {"member": "Nb", "r²SCAN": -0.65, "PBEsol": -0.54, "RPBE": -0.56}, {"member": "Mo", "r²SCAN": -0.14, "PBEsol": -0.09, "RPBE": -0.12}, {"member": "Ru", "r²SCAN": -0.44, "PBEsol": -0.41, "RPBE": -0.34}, {"member": "Rh", "r²SCAN": -0.68, "PBEsol": -0.55, "RPBE": -0.61}, {"member": "Pd", "r²SCAN": -1.23, "PBEsol": -1.06, "RPBE": -1.13}, {"member": "Ag", "note": "From both sites the guest relaxed to within 1 Å of one place, so it makes no hop between them."}, {"member": "In", "note": "From both sites the guest relaxed to within 1 Å of one place, so it makes no hop between them."}, {"member": "Sn", "note": "From both sites the guest relaxed to within 1 Å of one place, so it makes no hop between them."}, {"member": "Sb", "note": "From both sites the guest relaxed to within 1 Å of one place, so it makes no hop between them."}, {"member": "La", "note": "From both sites the guest relaxed to within 1 Å of one place, so it makes no hop between them."}, {"member": "Hf", "r²SCAN": -1.47, "PBEsol": -1.29, "RPBE": -1.49}, {"member": "Ta", "r²SCAN": -0.51, "PBEsol": -0.46, "RPBE": -0.48}, {"member": "Re", "r²SCAN": -0.17, "PBEsol": -0.24, "RPBE": -0.11}, {"member": "Ir", "r²SCAN": -0.58, "PBEsol": -0.48, "RPBE": -0.52}, {"member": "Pt", "r²SCAN": -1.12, "PBEsol": -0.98, "RPBE": -1.02}, {"member": "Au", "note": "From both sites the guest relaxed to within 1 Å of one place, so it makes no hop between them."}, {"member": "Bi", "note": "From both sites the guest relaxed to within 1 Å of one place, so it makes no hop between them."}]}]}